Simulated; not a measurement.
{"formula": "Ca2AgBiS4", "space_group": "Fmm2", "property": "point defect", "of": {"defect": "Bi vacancy"}, "method": {"name": "HSE06 supercell at one k-point, with the atoms held where r²SCAN left them after a search in PBEsol, and corrected for its size", "program": "VASP 6.6.1, with our DFT code for the band gap and the permittivities, and pydefect 0.10.1 for the correction", "known_error": "This sort of defect wasn't checked systematically, but donors' levels deeper than 0.1 eV were 0.3 eV from measured ones on average, and anion vacancies' 0.5 eV; it binds localised holes less deeply than our study in r²SCAN, by up to 2 eV in the widest gaps."}, "notes": ["Charges from +1 to −3 were calculated, in a supercell of 48 atoms whose images lie 10.6 Å apart. There, at one mean-value k-point, away from Γ, VASP relaxed 30 defect structures with PBEsol, and then, with r²SCAN, the best at each charge that the defect held. A relaxation stops, often at its first step in the second functional, once it is predicted to gain under 4 meV more in the first or 8 meV in the second, and that gain is counted. One that runs out of steps may have up to 50 meV left. The size correction (after Kumagai and Oba) uses a static permittivity of 26 to 71 by axis.", "Only the nearest neighbours are listed, so longer bonds may be left out.", "The remaining notes are on the crystal's structure and ground state.", "The ground state's two gaps alone don't show whether spin–orbit coupling has inverted the bands.", "r²SCAN puts Cu's and Ag's filled d levels too high, so such a compound's gap is typically 0.6 to 1.1 eV too narrow, and can close.", "With spin–orbit coupling a gap in r²SCAN is usually too narrow, unless the bands are inverted, so it needn't be nearer the real one than the gap without."], "caution": "Some of these results are doubtful; see the notes after them.", "values": {"host_band_gap_eV": 1.31, "stable_charges": null, "transition_levels": [{"charges": "+1/-3", "above_valence_band_eV": null, "below_conduction_band_eV": null}]}, "structure": {"cell": {"a": 8.003, "b": 11.466, "c": 8.03}, "sites": [["Ag", "4a", 0, 0, 0], ["Ca", "8b", 0.25, 0.25, 0.2178], ["Bi", "4a", 0, 0, 0.4846], ["S", "8c", 0, 0.2459, 0.4687], ["S", "8d", 0.2394, 0, 0.7117]], "relaxed_in": "r²SCAN", "starting_structure": "a calculated one from the Alexandria database"}, "ground_state": {"method": "r²SCAN", "program": "our DFT code", "energy_above_hull_meV_per_atom": 13, "magnetic_order": "none"}, "notes_on_the_results": {"notes": ["VASP then ran HSE06 on five of the defect's structures and on the perfect cell, with the atoms held. Those are the states that were stable in r²SCAN or might become so, and the hybrid hasn't tested any other charge. The valence-band top is the perfect cell's highest level, moved by r²SCAN's step from its k-point to the true top, and the gap of 1.3 eV is HSE06's by our DFT code. These values leave out spin–orbit coupling, which narrows the ground state's gap by 0.68 eV.", "As the Fermi level rises through the gap, the defect's charge seems to go from +1 to −3. (+1/−3) isn't settled: at a charge of 0, its hole might trap itself in so polar a crystal, and no distortion that would trap it was calculated. The charge of +1 may not be stable at all, since the state at a charge of −2 may lie lower.", "Counting from the valence-band top, the study from r²SCAN's energies, in the same gap, has (+1/−2) unsettled at 0.14 eV; (−2/−3) at 0.31 eV. That study's energy at a charge of −2 isn't plain r²SCAN's, whose self-interaction tends to spread a carrier. The trapped hole's energy is taken from its orbital, as calculated in the same structure without that carrier. Not all of that study's levels are settled.", "At a charge of −3, its 6 nearest S (at first 2.65 to 3.02 Å away) move by up to 0.3 Å outwards. At a charge of +1, one S atom nearby moves 2.2 Å, into the empty site, and then has 2 S at 2.10 Å.", "With self-interaction taken out, the study in r²SCAN traps a hole 0.31 eV from the valence-band top, at a charge of −2. Methods can differ by half an eV or more on such a carrier, even on one structure.", "At a charge of +1, −1 and −2 at least one starting structure didn't settle, or rearranged the whole cell, and is left out. At a charge of −1 or above, the vacancy's holes can bond the anions around it in many ways. So further starting structures brought those anions together, or moved one towards the empty site. The most promising new structures, if any, were also relaxed in r²SCAN, and count where it finds them clearly lower. A still lower one isn't ruled out.", "These further numbers aren't settled. A state at a charge of −2 isn't counted, since a carrier is bound less than in r²SCAN with its self-interaction taken out. If it is counted, then by HSE06's own states, at +1, 0, −1, −2 and −3, (0/−1) lies 0.53 eV inside the valence band, the metastable (−2/−3) lies 0.13 eV above the valence-band top and (+1/−3) lies 0.32 eV above the valence-band top. The energy of so spread a hole depends on the cell. At its one k-point, the perfect crystal's highest filled level lies 0.30 eV below the valence-band top, and the hole gains up to 0.12 eV by exchange with itself."]}, "run_times": {"this_property": ["Our DFT code, r²SCAN single point (8 atoms, 4×4×4 k-mesh): 14 s on 4 vCPUs (AMD EPYC).", "Our DFT code, HSE06 single point with band energies (8 atoms, 75 k-points, bands at 7 k-points): 79 s on 16 vCPUs (AMD EPYC).", "Our DFT code, HSE06 single point (8 atoms, 75 k-points): 37 s on 16 vCPUs (AMD EPYC).", "Our DFT code, r²SCAN single point with band energies (8 atoms, 5×5×5 k-mesh, bands at 4 k-points): 10 s on 4 vCPUs (AMD EPYC).", "Our DFT code, r²SCAN DFPT Γ-point phonons, permittivity and Born charges with their ground state (8 atoms, 128 k-points, 9×9×9 k-mesh for the density and further k-points of its own for the field's response): 2.1 min on 16 vCPUs (AMD EPYC).", "Our DFT code, r²SCAN DFPT Γ-point phonons with their ground state (8 atoms, 432 k-points): 50 s on 16 vCPUs (AMD EPYC).", "pydefect, finite-size charge corrections, 42 runs: 2 to 6 s each on 4 vCPUs (AMD EPYC), summing to 1.9 min.", "Its runs, timed or not, include those on the perfect crystal, and the semilocal search for the defect's structures."]}}